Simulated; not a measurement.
{"formula": "C8H6CdCl2N4", "space_group": "Cmcm", "property": "Seebeck coefficient against doping and temperature", "of": {"carriers": "holes"}, "method": {"name": "Boltzmann equation at a constant relaxation time, on r²SCAN's bands with spin–orbit coupling and without rVV10", "program": "The DFT code and BoltzTraP2 26.3.1", "known_error": "In our only tests with gaps over 1 eV in r²SCAN, on three oxides and TiCoSb, whose gaps reach 2.2 eV, it fell short of all 14 measured coefficients, typically by a third. Our checks add no k-points between the lines that a note describes, so a value can occasionally be off by several times what they show, above all where many bands cross near an edge, as in a supercell."}, "notes": ["Each mass is that of one parabolic band with as many holes and the same conductivity or Seebeck coefficient.", "The values without an axis are for grains of all orientations side by side.", "While one sign of carrier conducts, the coefficient depends on how the relaxation time changes with energy, and not on its length. The second set of values has scattering in proportion to the density of states, which in doped crystals missed measurements by more, nearly always falling short, and sometimes had the wrong sign.", "The highest power factor is sought among the dopings of 10¹⁷ to 10²¹ per cm³ that give the coefficient the carriers' own sign, and leave the Fermi level within 0.5 eV of the gap.", "Doping only moves the Fermi level in the static crystal's bands, which is crude at 10²¹ per cm³. Phonon drag and polarons are left out, and whether the crystal can be so doped or so heated isn't calculated.", "The remaining notes are on the crystal's structure and ground state.", "The gap in r²SCAN+rVV10 is typically 20 to 30% too narrow, by our tests."], "structure": {"cell": {"a": 11.688, "b": 11.552, "c": 7.421}, "sites": [["Cd", "4c", 0, 0.0103, 0.25], ["C", "8g", 0.063, 0.4893, 0.25], ["C", "8g", 0.1269, 0.3881, 0.25], ["C", "8g", 0.1262, 0.5929, 0.25], ["C", "8g", 0.2452, 0.3984, 0.25], ["N", "8g", 0.2015, 0, 0.25], ["N", "8g", 0.2394, 0.5982, 0.25], ["H", "8g", 0.0844, 0.6766, 0.25], ["H", "8g", 0.0894, 0.3025, 0.25], ["H", "8g", 0.2003, 0.8229, 0.25], ["Cl", "8f", 0, 0.161, 0.5091]], "relaxed_in": "r²SCAN+rVV10", "starting_structure": "a measured one from the Crystallography Open Database"}, "values": {"net_doping_per_cm3": [1e+18, 1e+19, 1e+20, 1e+21], "seebeck_coefficient_microvolt_per_K": {"300 K": [687, 488, 291, 101], "600 K": [746, 547, 349, 152], "900 K": [780, 582, 384, 186]}, "seebeck_coefficient_with_scattering_by_density_of_states_microvolt_per_K": {"300 K": [649, 450, 253, 65], "600 K": [720, 522, 324, 134], "900 K": [769, 571, 373, 182]}, "seebeck_coefficient_by_axis_microvolt_per_K": {"a": {"300 K": [672, 473, 276, 79], "600 K": [717, 518, 319, 114], "900 K": [743, 545, 346, 143]}, "b": {"300 K": [701, 502, 304, 109], "600 K": [750, 551, 352, 152], "900 K": [780, 582, 383, 184]}, "c": {"300 K": [722, 524, 326, 144], "600 K": [795, 596, 398, 203], "900 K": [825, 626, 428, 229]}}, "conductivity_over_relaxation_time_1e18_per_ohm_m_s": {"300 K": [0.0066, 0.066, 0.65, 5.4], "600 K": [0.0045, 0.045, 0.44, 3.8], "900 K": [0.0034, 0.034, 0.33, 3.0]}, "conductivity_over_relaxation_time_by_axis_1e18_per_ohm_m_s": {"a": {"300 K": [0.013, 0.13, 1.3, 9.4], "600 K": [0.0074, 0.073, 0.72, 5.5], "900 K": [0.0047, 0.047, 0.46, 3.7]}, "b": {"300 K": [0.0027, 0.027, 0.27, 2.4], "600 K": [0.002, 0.02, 0.19, 1.7], "900 K": [0.0015, 0.015, 0.15, 1.3]}, "c": {"300 K": [0.0044, 0.044, 0.44, 4.4], "600 K": [0.0042, 0.042, 0.42, 4.1], "900 K": [0.0039, 0.039, 0.39, 3.8]}}, "undoped_seebeck_coefficient_microvolt_per_K": {"900 K": -276}, "undoped_seebeck_coefficient_with_scattering_by_density_of_states_microvolt_per_K": {"900 K": -751}, "undoped_seebeck_coefficient_by_axis_microvolt_per_K": {"a": {"900 K": 1014}, "b": {"900 K": 932}, "c": {"900 K": -755}}, "undoped_conductivity_over_relaxation_time_1e18_per_ohm_m_s": {"900 K": 1.3e-05}, "undoped_conductivity_over_relaxation_time_by_axis_1e18_per_ohm_m_s": {"a": {"900 K": 7.7e-06}, "b": {"900 K": 2.6e-06}, "c": {"900 K": 2.7e-05}}, "undoped_carriers_of_each_sign_per_cm3": {"900 K": 1500000000000000.0}, "fermi_level_below_the_valence_band_top_eV": {"300 K": [-0.15, -0.09, -0.03, 0.05], "600 K": [-0.36, -0.24, -0.12, 0.02], "900 K": [-0.58, -0.4, -0.22, -0.03]}, "conductivity_mass_in_electron_masses": {"300 K": [4.2, 4.2, 4.3, 5.2], "600 K": [6.3, 6.3, 6.4, 7.4], "900 K": [8.4, 8.4, 8.5, 9.5]}, "seebeck_mass_in_electron_masses": {"300 K": [4.5, 4.5, 4.4, 3.7], "600 K": [3.5, 3.5, 3.5, 3.1], "900 K": [3.1, 3.1, 3.1, 2.8]}, "highest_power_factor_over_relaxation_time_1e10_W_per_m_K2_s": {"300 K": 7.5, "600 K": 9.3, "900 K": 10}, "doping_at_that_power_factor_per_cm3": {"300 K": 4e+20, "600 K": 6e+20, "900 K": 9e+20}, "seebeck_coefficient_at_that_power_factor_microvolt_per_K": {"300 K": 178, "600 K": 191, "900 K": 193}, "gap_of_these_bands_eV": 2.14}, "ground_state": {"method": "r²SCAN+rVV10", "program": "dft", "energy_above_hull_meV_per_atom": 308, "magnetic_order": "none"}, "notes_on_the_results": {"notes": ["The bands have a gap of 2.14 eV, against a gap of 2.14 eV without spin–orbit coupling.", "Within 0.3 eV of their top, the valence bands have maxima at Γ (one valley), at the zone-boundary point k = (1, 0, 0.5) (one valley, 0.10 eV lower) and at the zone-boundary point k = (1, 0, 0) (one valley, 0.19 eV lower). Here k is in the reciprocal axes of the conventional cell. Valleys with a barrier of under 15 meV between them count as one. Where two bands cross, the interpolation can make the crossing look like a valley.", "The sums count the calculated bands' states within 1.2 eV of the band edges, with BoltzTraP2's limit on the Fermi function's argument (fd._FD_XMAX) set to 60. For the second set, our script finds the mean squared velocity at each energy in bins of 0.005 meV, on up to eight randomly shifted k-meshes.", "BoltzTraP2 interpolated the bands from 864 k-points that symmetry leaves distinct, and misses further points near the edges by about 1 meV. The crystal's lattice planes lie up to 8.2 Å apart, so each k-point near a band edge was put on a line of 16 across the zone, at right angles to those planes. As a check, the sums were repeated with lines of half as many, with other random shifts. That changes the given tables of Seebeck coefficients and conductivities by 1% or less, with a coefficient's size taken as at least 86 μV/K and at most 500.", "The undoped values hang on the gap, and the coefficient above all on the assumption that electrons and holes have the same relaxation time. At 900 K they hold only for a perfect crystal, since a real one's defects can outnumber so few carriers. At 300 and 600 K so few carriers cross the gap that they aren't given."]}, "run_times": {"this_property": ["r²SCAN single point (42 atoms, 3×3×3 k-mesh): 11 s on 4 vCPUs (AMD EPYC).", "r²SCAN single point (42 atoms, 96 k-points): 16 s on 16 vCPUs (AMD EPYC).", "r²SCAN single point with band energies, 2 runs (42 atoms, 3×3×3 k-mesh): 7 s (bands at 4 k-points) and 14 s (bands at 43 k-points) on 16 vCPUs (AMD EPYC).", "r²SCAN+SOC single point with band energies, 2 runs (42 atoms, 3×3×3 k-mesh): 37 s (bands at 24 k-points) and 2.1 min (bands at 95 k-points) on 16 vCPUs (Intel Xeon).", "r²SCAN+SOC single point with band energies, 4 runs (42 atoms, 3×3×3 k-mesh): from 83 s (bands at 195 k-points) to 5.4 min (bands at 196 k-points) on 16 vCPUs (Intel Xeon), summing to 16 min.", "BoltzTraP2, band interpolation and Boltzmann transport, 2 runs (42 atoms, 16 bands): 14 s (364 irreducible k-points) and 15 s (864 irreducible k-points) on 4 vCPUs (AMD EPYC).", "BoltzTraP2, band interpolation and search for valleys (42 atoms, 16 bands, 87 irreducible k-points): 2 s on 4 vCPUs (AMD EPYC).", "Together these used 5.1 vCPU-hours."]}}